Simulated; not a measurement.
{"material": "amorphous Sc₀.₈Ta₀.₂O₁.₇ on GaN", "family": "amorphous insulators on GaN and silicon carbide", "design": {"channel": "GaN", "host": "Sc", "guest": "Ta", "share": 0.2, "nitrogen": 0}, "what": "one periodic stack of amorphous Sc₀.₈Ta₀.₂O₁.₇ and GaN(0001), with two interfaces", "formula": "Ga120Sc32Ta8H18N120O77", "method": "Quenched from the melt with the learned potential PET-MAD, and partly relaxed in r²SCAN with the channel's inner planes held. The barriers use this stack's line-up, HSE06 edges for the channel, and dielectric-dependent PBE0 edges for the vibrating glass. The channel is two mirrored halves, whose backs are capped with hydrogen and face each other across a gap.", "check_against_measurements": {"summary": "Barriers for holes were compared with 18 photoemission values from three groups, mostly of simple oxides on GaN. A change of insulator within one group's values was 0.63 eV off, against 1.03 eV for predicting no change, but among the metal oxides alone it was hardly better than predicting no change. Barriers for electrons failed the same check (1.6 eV off, no better than no change), and oxynitrides, the interface's own dipole and the other properties are unchecked.", "properties": {"barrier for holes": {"bar": "missed, with an error in a change of 0.63 eV, where 0.5 was allowed and predicting no change gives 1.03", "least_change_taken_as_resolved": "0.65 eV"}}, "failed": {"barrier for electrons": "an error in a change of 1.63 eV, against a bar of 0.50 and 1.60 for predicting no change"}}, "known_limit": "Against 12 measured cases on GaN and SiC, ten of this method's conduction edges were within about 0.8 eV, as often high as low. MgO's was about 3 eV too low, and that of an oxide of Al and Ti 1.5 eV too high. So a change in the barrier for electrons between insulators was no better than predicting none.", "caveats": ["By our own rule, a cell is partly crystallised if its cations' strongest Bragg peak is over half a perfect crystal's. Glassy ones have 0.15 to 0.4 of it, and some lie between.", "The hybrid's gaps of these glasses can miss those of real films by about 2 eV either way. Silica's is 9.9 eV against a measured 8.9 (Afanas'ev and Stesmans, 2000), and MgO's barriers on GaN are 2.3 eV for holes and 0.1 for electrons, against a measured 1.2 and 2.8 (Supardan and colleagues, 2019)."], "quench_ps": 13.8, "partly_crystallised": false, "strongest_bragg_peak_of_the_cations": 0.272, "barriers_ev": {"electrons": 1.397, "holes": 1.225}, "r2scan_gap_at_one_k_point_ev": 2.338, "largest_force_left_ev_angstrom": 0.094, "structure_from_learned_potential": {"lattice_angstrom": [[9.567, 5.524, 0.0], [-9.567, 5.524, 0.0], [0.0, 0.0, 44.276]], "sites_fractional": [["Ga", 0.9958, 0.5008, 0.6324], ["Ga", 0.1604, 0.8341, 0.6356], ["Ga", 0.0007, 0.0044, 0.6355], ["Ga", 0.1655, 0.3386, 0.6329], ["Ga", 0.3313, 0.6684, 0.632], ["Ga", 0.3314, 0.1659, 0.6328], ["Ga", 0.4983, 0.4994, 0.6313], ["Ga", 0.6643, 0.8323, 0.632], ["Ga", 0.5002, 0.0041, 0.6335], ["Ga", 0.6645, 0.3328, 0.6336], ["Ga", 0.8281, 0.6671, 0.6326], ["Ga", 0.8328, 0.1685, 0.6352], ["N", 0.1638, 0.6692, 0.6195], ["N", 0.3297, 0.9971, 0.6197], ["N", 0.1663, 0.1712, 0.6193], ["N", 0.3327, 0.5028, 0.6187], ["N", 0.4978, 0.8348, 0.619], ["N", 0.4985, 0.3321, 0.6184], ["N", 0.6637, 0.6668, 0.6177], ["N", 0.8324, 0.0012, 0.6204], ["N", 0.6679, 0.1685, 0.619], ["N", 0.83, 0.5004, 0.6193], ["N", 0.9956, 0.8359, 0.6196], ["N", 0.9965, 0.3347, 0.6188], ["Ga", 0.1662, 0.6676, 0.5752], ["Ga", 0.3327, 0.9991, 0.5754], ["Ga", 0.1665, 0.167, 0.5752], ["Ga", 0.3331, 0.5001, 0.5746], ["Ga", 0.4998, 0.8338, 0.5748], ["Ga", 0.4999, 0.3327, 0.5747], ["Ga", 0.6666, 0.6668, 0.5742], ["Ga", 0.834, 0.0007, 0.5756], ["Ga", 0.6673, 0.1669, 0.5752], ["Ga", 0.8326, 0.4998, 0.5749], ["Ga", 0.9998, 0.8342, 0.5755], ["Ga", 0.9991, 0.3331, 0.5749], ["N", 0.0, 0.5, 0.5606], ["N", 0.1667, 0.8333, 0.5606], ["N", 0.0, 0.0, 0.5606], ["N", 0.1667, 0.3333, 0.5606], ["N", 0.3333, 0.6667, 0.5606], ["N", 0.3333, 0.1667, 0.5606], ["N", 0.5, 0.5, 0.5606], ["N", 0.6667, 0.8333, 0.5606], ["N", 0.5, 0.0, 0.5606], ["N", 0.6667, 0.3333, 0.5606], ["N", 0.8333, 0.6667, 0.5606], ["N", 0.8333, 0.1667, 0.5606], ["Ga", 0.0, 0.5, 0.5164], ["Ga", 0.1667, 0.8333, 0.5164], ["Ga", 0.0, 0.0, 0.5164], ["Ga", 0.1667, 0.3333, 0.5164], ["Ga", 0.3333, 0.6667, 0.5164], ["Ga", 0.3333, 0.1667, 0.5164], ["Ga", 0.5, 0.5, 0.5164], ["Ga", 0.6667, 0.8333, 0.5164], ["Ga", 0.5, 0.0, 0.5164], ["Ga", 0.6667, 0.3333, 0.5164], ["Ga", 0.8333, 0.6667, 0.5164], ["Ga", 0.8333, 0.1667, 0.5164], ["N", 0.1667, 0.6667, 0.5019], ["N", 0.3333, 1.0, 0.5019], ["N", 0.1667, 0.1667, 0.5019], ["N", 0.3333, 0.5, 0.5019], ["N", 0.5, 0.8333, 0.5019], ["N", 0.5, 0.3333, 0.5019], ["N", 0.6667, 0.6667, 0.5019], ["N", 0.8333, 1.0, 0.5019], ["N", 0.6667, 0.1667, 0.5019], ["N", 0.8333, 0.5, 0.5019], ["N", 0.0, 0.8333, 0.5019], ["N", 1.0, 0.3333, 0.5019], ["Ga", 0.1667, 0.6667, 0.4577], ["Ga", 0.3333, 1.0, 0.4577], ["Ga", 0.1667, 0.1667, 0.4577], ["Ga", 0.3333, 0.5, 0.4577], ["Ga", 0.5, 0.8333, 0.4577], ["Ga", 0.5, 0.3333, 0.4577], ["Ga", 0.6667, 0.6667, 0.4577], ["Ga", 0.8333, 1.0, 0.4577], ["Ga", 0.6667, 0.1667, 0.4577], ["Ga", 0.8333, 0.5, 0.4577], ["Ga", 0.0, 0.8333, 0.4577], ["Ga", 1.0, 0.3333, 0.4577], ["N", 0.0, 0.5, 0.4433], ["N", 0.1667, 0.8333, 0.4433], ["N", 0.0, 0.0, 0.4433], ["N", 0.1667, 0.3333, 0.4433], ["N", 0.3333, 0.6667, 0.4433], ["N", 0.3333, 0.1667, 0.4433], ["N", 0.5, 0.5, 0.4433], ["N", 0.6667, 0.8333, 0.4433], ["N", 0.5, 0.0, 0.4433], ["N", 0.6667, 0.3333, 0.4433], ["N", 0.8333, 0.6667, 0.4433], ["N", 0.8333, 0.1667, 0.4433], ["Ga", 0.0, 0.5, 0.3991], ["Ga", 0.1667, 0.8333, 0.3991], ["Ga", 0.0, 0.0, 0.3991], ["Ga", 0.1667, 0.3333, 0.3991], ["Ga", 0.3333, 0.6667, 0.3991], ["Ga", 0.3333, 0.1667, 0.3991], ["Ga", 0.5, 0.5, 0.3991], ["Ga", 0.6667, 0.8333, 0.3991], ["Ga", 0.5, 0.0, 0.3991], ["Ga", 0.6667, 0.3333, 0.3991], ["Ga", 0.8333, 0.6667, 0.3991], ["Ga", 0.8333, 0.1667, 0.3991], ["N", 0.1667, 0.6667, 0.3846], ["N", 0.3333, 1.0, 0.3846], ["N", 0.1667, 0.1667, 0.3846], ["N", 0.3333, 0.5, 0.3846], ["N", 0.5, 0.8333, 0.3846], ["N", 0.5, 0.3333, 0.3846], ["N", 0.6667, 0.6667, 0.3846], ["N", 0.8333, 1.0, 0.3846], ["N", 0.6667, 0.1667, 0.3846], ["N", 0.8333, 0.5, 0.3846], ["N", 0.0, 0.8333, 0.3846], ["N", 1.0, 0.3333, 0.3846], ["H", 0.3333, 1.0, 0.3616], ["H", 0.1667, 0.1667, 0.3616], ["H", 0.3333, 0.5, 0.3616], ["H", 0.5, 0.8333, 0.3616], ["H", 0.6667, 0.6667, 0.3616], ["H", 0.6667, 0.1667, 0.3616], ["H", 0.8333, 0.5, 0.3616], ["H", 0.0, 0.8333, 0.3616], ["H", 1.0, 0.3333, 0.3616], ["Ga", 0.001, 0.4997, 0.9992], ["Ga", 0.1655, 0.8295, 0.9986], ["Ga", 0.0015, 0.9992, 0.0001], ["Ga", 0.1685, 0.3292, 0.9998], ["Ga", 0.3328, 0.6632, 0.9995], ["Ga", 0.334, 0.166, 0.0033], ["Ga", 0.5031, 0.5034, 0.9978], ["Ga", 0.6686, 0.8347, 0.9995], ["Ga", 0.5, 0.9968, 0.0023], ["Ga", 0.6627, 0.3258, 0.9986], ["Ga", 0.8346, 0.6614, 0.0], ["Ga", 0.8363, 0.1655, 0.0026], ["N", 0.1672, 0.6649, 0.014], ["N", 0.3305, 0.9954, 0.015], ["N", 0.1659, 0.1639, 0.0157], ["N", 0.3345, 0.4976, 0.014], ["N", 0.5004, 0.829, 0.0147], ["N", 0.5024, 0.3361, 0.0138], ["N", 0.6696, 0.6679, 0.0137], ["N", 0.8348, 0.9971, 0.015], ["N", 0.6669, 0.1638, 0.0155], ["N", 0.8304, 0.4928, 0.0142], ["N", 0.0002, 0.8316, 0.0139], ["N", 0.0053, 0.3357, 0.0145], ["Ga", 0.1669, 0.6665, 0.0582], ["Ga", 0.3323, 0.9984, 0.0589], ["Ga", 0.166, 0.1665, 0.0592], ["Ga", 0.3339, 0.4997, 0.0581], ["Ga", 0.5002, 0.8322, 0.0587], ["Ga", 0.5015, 0.3351, 0.0583], ["Ga", 0.667, 0.6668, 0.058], ["Ga", 0.8334, 0.999, 0.0589], ["Ga", 0.6667, 0.1669, 0.0591], ["Ga", 0.8329, 0.4987, 0.0582], ["Ga", 0.0003, 0.8332, 0.0582], ["Ga", 0.0016, 0.3346, 0.0585], ["N", 0.0, 0.5, 0.0731], ["N", 0.1667, 0.8333, 0.0731], ["N", 0.0, 0.0, 0.0731], ["N", 0.1667, 0.3333, 0.0731], ["N", 0.3333, 0.6667, 0.0731], ["N", 0.3333, 0.1667, 0.0731], ["N", 0.5, 0.5, 0.0731], ["N", 0.6667, 0.8333, 0.0731], ["N", 0.5, 0.0, 0.0731], ["N", 0.6667, 0.3333, 0.0731], ["N", 0.8333, 0.6667, 0.0731], ["N", 0.8333, 0.1667, 0.0731], ["Ga", 0.0, 0.5, 0.1173], ["Ga", 0.1667, 0.8333, 0.1173], ["Ga", 0.0, 0.0, 0.1173], ["Ga", 0.1667, 0.3333, 0.1173], ["Ga", 0.3333, 0.6667, 0.1173], ["Ga", 0.3333, 0.1667, 0.1173], ["Ga", 0.5, 0.5, 0.1173], ["Ga", 0.6667, 0.8333, 0.1173], ["Ga", 0.5, 0.0, 0.1173], ["Ga", 0.6667, 0.3333, 0.1173], ["Ga", 0.8333, 0.6667, 0.1173], ["Ga", 0.8333, 0.1667, 0.1173], ["N", 0.1667, 0.6667, 0.1318], ["N", 0.3333, 1.0, 0.1318], ["N", 0.1667, 0.1667, 0.1318], ["N", 0.3333, 0.5, 0.1318], ["N", 0.5, 0.8333, 0.1318], ["N", 0.5, 0.3333, 0.1318], ["N", 0.6667, 0.6667, 0.1318], ["N", 0.8333, 1.0, 0.1318], ["N", 0.6667, 0.1667, 0.1318], ["N", 0.8333, 0.5, 0.1318], ["N", 0.0, 0.8333, 0.1318], ["N", 1.0, 0.3333, 0.1318], ["Ga", 0.1667, 0.6667, 0.176], ["Ga", 0.3333, 1.0, 0.176], ["Ga", 0.1667, 0.1667, 0.176], ["Ga", 0.3333, 0.5, 0.176], ["Ga", 0.5, 0.8333, 0.176], ["Ga", 0.5, 0.3333, 0.176], ["Ga", 0.6667, 0.6667, 0.176], ["Ga", 0.8333, 1.0, 0.176], ["Ga", 0.6667, 0.1667, 0.176], ["Ga", 0.8333, 0.5, 0.176], ["Ga", 0.0, 0.8333, 0.176], ["Ga", 1.0, 0.3333, 0.176], ["N", 0.0, 0.5, 0.1904], ["N", 0.1667, 0.8333, 0.1904], ["N", 0.0, 0.0, 0.1904], ["N", 0.1667, 0.3333, 0.1904], ["N", 0.3333, 0.6667, 0.1904], ["N", 0.3333, 0.1667, 0.1904], ["N", 0.5, 0.5, 0.1904], ["N", 0.6667, 0.8333, 0.1904], ["N", 0.5, 0.0, 0.1904], ["N", 0.6667, 0.3333, 0.1904], ["N", 0.8333, 0.6667, 0.1904], ["N", 0.8333, 0.1667, 0.1904], ["Ga", 0.0, 0.5, 0.2346], ["Ga", 0.1667, 0.8333, 0.2346], ["Ga", 0.0, 0.0, 0.2346], ["Ga", 0.1667, 0.3333, 0.2346], ["Ga", 0.3333, 0.6667, 0.2346], ["Ga", 0.3333, 0.1667, 0.2346], ["Ga", 0.5, 0.5, 0.2346], ["Ga", 0.6667, 0.8333, 0.2346], ["Ga", 0.5, 0.0, 0.2346], ["Ga", 0.6667, 0.3333, 0.2346], ["Ga", 0.8333, 0.6667, 0.2346], ["Ga", 0.8333, 0.1667, 0.2346], ["N", 0.1667, 0.6667, 0.2491], ["N", 0.3333, 1.0, 0.2491], ["N", 0.1667, 0.1667, 0.2491], ["N", 0.3333, 0.5, 0.2491], ["N", 0.5, 0.8333, 0.2491], ["N", 0.5, 0.3333, 0.2491], ["N", 0.6667, 0.6667, 0.2491], ["N", 0.8333, 1.0, 0.2491], ["N", 0.6667, 0.1667, 0.2491], ["N", 0.8333, 0.5, 0.2491], ["N", 0.0, 0.8333, 0.2491], ["N", 1.0, 0.3333, 0.2491], ["H", 0.3333, 1.0, 0.2721], ["H", 0.1667, 0.1667, 0.2721], ["H", 0.3333, 0.5, 0.2721], ["H", 0.5, 0.8333, 0.2721], ["H", 0.6667, 0.6667, 0.2721], ["H", 0.6667, 0.1667, 0.2721], ["H", 0.8333, 0.5, 0.2721], ["H", 0.0, 0.8333, 0.2721], ["H", 1.0, 0.3333, 0.2721], ["Sc", 0.4576, 0.1128, 0.9348], ["Sc", 0.96, 0.6879, 0.7037], ["O", 0.6772, 0.8533, 0.9564], ["Sc", 0.0222, 0.1932, 0.7013], ["O", 0.0497, 0.861, 0.7334], ["O", 0.2961, 0.3105, 0.9075], ["O", 0.321, 0.9954, 0.7344], ["O", 0.1189, 0.8876, 0.8511], ["Ta", 0.1548, 0.5332, 0.697], ["Ta", 0.1155, 0.7266, 0.8266], ["O", 0.0994, 0.3667, 0.788], ["O", 0.8307, 0.4204, 0.79], ["O", 0.4212, 0.6295, 0.8464], ["O", 0.2009, 0.2016, 0.7226], ["O", 0.6004, 0.4744, 0.8418], ["O", 0.4246, 0.7194, 0.7893], ["Sc", 0.8501, 0.0357, 0.931], ["O", 0.847, 0.1815, 0.6771], ["O", 0.6199, 0.9884, 0.7261], ["O", 0.1231, 0.6474, 0.7876], ["Sc", 0.9743, 0.4556, 0.87], ["O", 0.1582, 0.6664, 0.7253], ["O", 0.052, 0.0974, 0.7857], ["Ta", 0.1886, 0.1517, 0.9339], ["Sc", 0.8235, 0.3155, 0.9387], ["O", 0.3904, 0.4577, 0.783], ["O", 0.2309, 0.3273, 0.8317], ["O", 0.5448, 0.2197, 0.8955], ["O", 0.3402, 0.1443, 0.8414], ["O", 0.0328, 0.0998, 0.9035], ["Sc", 0.3188, 0.9992, 0.8717], ["O", 0.8806, 0.532, 0.735], ["Sc", 0.6445, 0.1196, 0.8791], ["O", 0.3397, 0.1595, 0.6744], ["Ta", 0.4378, 0.1155, 0.7657], ["Sc", 0.2129, 0.2819, 0.7622], ["O", 0.8345, 0.6483, 0.9585], ["O", 0.63, 0.5616, 0.8993], ["O", 0.9391, 0.6064, 0.844], ["O", 0.3081, 0.1748, 0.7811], ["O", 0.3089, 0.9371, 0.7927], ["Sc", 0.1579, 0.0281, 0.8155], ["O", 0.5882, 0.0457, 0.8381], ["O", 0.8546, 0.4692, 0.9057], ["O", 0.0157, 0.0267, 0.958], ["O", 0.0268, 0.8192, 0.7957], ["Ta", 0.0051, 0.6663, 0.9299], ["O", 0.8553, 0.1747, 0.9618], ["Sc", 0.4582, 0.894, 0.8108], ["O", 0.7116, 0.6186, 0.7807], ["Ta", 0.0103, 0.2069, 0.8162], ["O", 0.6441, 0.2803, 0.9573], ["O", 0.153, 0.3742, 0.6736], ["O", 0.3231, 0.6692, 0.6755], ["O", 0.1254, 0.6704, 0.8987], ["Sc", 0.2917, 0.6563, 0.8769], ["O", 0.7553, 0.3203, 0.8549], ["O", 0.8301, 0.1499, 0.7985], ["Sc", 0.9324, 0.8965, 0.8755], ["Sc", 0.4884, 0.8313, 0.9359], ["Sc", 0.5974, 0.6802, 0.8705], ["O", 0.9806, 0.499, 0.9573], ["O", 0.5167, 0.538, 0.9565], ["Ta", 0.7562, 0.056, 0.7568], ["O", 0.5151, 0.6891, 0.7244], ["O", 0.9776, 0.2817, 0.8518], ["O", 0.4525, 0.6771, 0.9048], ["O", 0.5807, 0.4869, 0.7269], ["O", 0.8007, 0.6539, 0.6742], ["O", 0.8197, 0.2424, 0.7405], ["O", 0.6511, 0.3147, 0.6754], ["O", 0.5298, 0.0067, 0.6744], ["O", 0.5086, 0.4906, 0.673], ["Sc", 0.4937, 0.3203, 0.6965], ["O", 0.3302, 0.1571, 0.9615], ["Sc", 0.7096, 0.691, 0.934], ["O", 0.7943, 0.7496, 0.7259], ["O", 0.1027, 0.3974, 0.7286], ["Sc", 0.7819, 0.619, 0.8217], ["Sc", 0.1808, 0.0191, 0.7012], ["O", 0.0252, 0.0713, 0.843], ["Sc", 0.5012, 0.8357, 0.6965], ["O", 0.0053, 0.5262, 0.6754], ["Sc", 0.7045, 0.2391, 0.8126], ["Sc", 0.3405, 0.4948, 0.9329], ["Sc", 0.4249, 0.3304, 0.8183], ["Sc", 0.2856, 0.5345, 0.8112], ["O", 0.7177, 0.8752, 0.7741], ["O", 0.4628, 0.956, 0.9015], ["O", 0.3075, 0.8234, 0.8458], ["Sc", 0.6867, 0.1773, 0.7005], ["O", 0.1451, 0.5682, 0.8407], ["O", 0.1672, 0.4554, 0.8934], ["O", 0.34, 0.66, 0.9577], ["O", 0.1987, 0.3176, 0.9584], ["O", 0.5618, 0.2887, 0.7926], ["Ta", 0.6427, 0.6493, 0.7002], ["Sc", 0.9018, 0.874, 0.761], ["Sc", 0.1707, 0.8124, 0.7583], ["O", 0.7995, 0.165, 0.907], ["O", 0.5743, 0.0614, 0.7792], ["Sc", 0.5508, 0.6621, 0.7684], ["O", 0.754, 0.8616, 0.8997], ["O", 0.4827, 0.9799, 0.9611], ["Sc", 0.6665, 0.415, 0.8819], ["O", 0.5576, 0.238, 0.7333], ["O", 0.1262, 0.8367, 0.6764], ["O", 0.9341, 0.7662, 0.9078], ["O", 0.7815, 0.7677, 0.8455], ["O", 0.6357, 0.7952, 0.6736], ["Sc", 0.7007, 0.4474, 0.7586], ["O", 0.1331, 0.7956, 0.9574], ["Sc", 0.1478, 0.2807, 0.8758], ["O", 0.0305, 0.0433, 0.6764], ["O", 0.2565, 0.0454, 0.9108], ["O", 0.9047, 0.05, 0.7366], ["Sc", 0.9813, 0.4526, 0.7607]]}, "structure_after_r2scan": {"lattice_angstrom": [[9.567, 5.524, 0.0], [-9.567, 5.524, 0.0], [0.0, 0.0, 44.276]], "sites_fractional": [["Ga", 0.9972, 0.5005, 0.6326], ["Ga", 0.1615, 0.8336, 0.6355], ["Ga", 0.002, 0.0039, 0.6355], ["Ga", 0.1665, 0.3377, 0.6328], ["Ga", 0.3328, 0.6676, 0.6319], ["Ga", 0.3328, 0.1655, 0.633], ["Ga", 0.4999, 0.4986, 0.6316], ["Ga", 0.6655, 0.8314, 0.6324], ["Ga", 0.5014, 0.0028, 0.6336], ["Ga", 0.6657, 0.3318, 0.6339], ["Ga", 0.8296, 0.6668, 0.6326], ["Ga", 0.834, 0.1679, 0.635], ["N", 0.1651, 0.6686, 0.6195], ["N", 0.331, 0.9968, 0.6197], ["N", 0.1677, 0.1707, 0.6193], ["N", 0.3344, 0.502, 0.6187], ["N", 0.4994, 0.8339, 0.6189], ["N", 0.5, 0.3316, 0.6185], ["N", 0.6649, 0.6661, 0.6178], ["N", 0.8334, 0.0004, 0.6204], ["N", 0.6689, 0.1678, 0.619], ["N", 0.8312, 0.4999, 0.6194], ["N", 0.9968, 0.8354, 0.6195], ["N", 0.9977, 0.3346, 0.6188], ["Ga", 0.1663, 0.6676, 0.5752], ["Ga", 0.3329, 0.9991, 0.5755], ["Ga", 0.1667, 0.167, 0.5753], ["Ga", 0.3334, 0.5, 0.5747], ["Ga", 0.5001, 0.8338, 0.5749], ["Ga", 0.5001, 0.3326, 0.5748], ["Ga", 0.6667, 0.6668, 0.5744], ["Ga", 0.834, 0.0006, 0.5757], ["Ga", 0.6674, 0.1669, 0.5753], ["Ga", 0.8327, 0.4997, 0.5751], ["Ga", 0.9999, 0.8342, 0.5755], ["Ga", 0.9992, 0.3331, 0.575], ["N", 0.0, 0.5, 0.5606], ["N", 0.1667, 0.8333, 0.5606], ["N", 0.0, 0.0, 0.5606], ["N", 0.1667, 0.3333, 0.5606], ["N", 0.3333, 0.6667, 0.5606], ["N", 0.3333, 0.1667, 0.5606], ["N", 0.5, 0.5, 0.5606], ["N", 0.6667, 0.8333, 0.5606], ["N", 0.5, 0.0, 0.5606], ["N", 0.6667, 0.3333, 0.5606], ["N", 0.8333, 0.6667, 0.5606], ["N", 0.8333, 0.1667, 0.5606], ["Ga", 0.0, 0.5, 0.5164], ["Ga", 0.1667, 0.8333, 0.5164], ["Ga", 0.0, 0.0, 0.5164], ["Ga", 0.1667, 0.3333, 0.5164], ["Ga", 0.3333, 0.6667, 0.5164], ["Ga", 0.3333, 0.1667, 0.5164], ["Ga", 0.5, 0.5, 0.5164], ["Ga", 0.6667, 0.8333, 0.5164], ["Ga", 0.5, 0.0, 0.5164], ["Ga", 0.6667, 0.3333, 0.5164], ["Ga", 0.8333, 0.6667, 0.5164], ["Ga", 0.8333, 0.1667, 0.5164], ["N", 0.1667, 0.6667, 0.5019], ["N", 0.3333, 1.0, 0.5019], ["N", 0.1667, 0.1667, 0.5019], ["N", 0.3333, 0.5, 0.5019], ["N", 0.5, 0.8333, 0.5019], ["N", 0.5, 0.3333, 0.5019], ["N", 0.6667, 0.6667, 0.5019], ["N", 0.8333, 1.0, 0.5019], ["N", 0.6667, 0.1667, 0.5019], ["N", 0.8333, 0.5, 0.5019], ["N", 0.0, 0.8333, 0.5019], ["N", 1.0, 0.3333, 0.5019], ["Ga", 0.1667, 0.6667, 0.4577], ["Ga", 0.3333, 1.0, 0.4577], ["Ga", 0.1667, 0.1667, 0.4577], ["Ga", 0.3333, 0.5, 0.4577], ["Ga", 0.5, 0.8333, 0.4577], ["Ga", 0.5, 0.3333, 0.4577], ["Ga", 0.6667, 0.6667, 0.4577], ["Ga", 0.8333, 1.0, 0.4577], ["Ga", 0.6667, 0.1667, 0.4577], ["Ga", 0.8333, 0.5, 0.4577], ["Ga", 0.0, 0.8333, 0.4577], ["Ga", 1.0, 0.3333, 0.4577], ["N", 0.0, 0.5, 0.4433], ["N", 0.1667, 0.8333, 0.4433], ["N", 0.0, 0.0, 0.4433], ["N", 0.1667, 0.3333, 0.4433], ["N", 0.3333, 0.6667, 0.4433], ["N", 0.3333, 0.1667, 0.4433], ["N", 0.5, 0.5, 0.4433], ["N", 0.6667, 0.8333, 0.4433], ["N", 0.5, 0.0, 0.4433], ["N", 0.6667, 0.3333, 0.4433], ["N", 0.8333, 0.6667, 0.4433], ["N", 0.8333, 0.1667, 0.4433], ["Ga", 0.0, 0.5, 0.3991], ["Ga", 0.1667, 0.8333, 0.3991], ["Ga", 0.0, 0.0, 0.3991], ["Ga", 0.1667, 0.3333, 0.3991], ["Ga", 0.3333, 0.6667, 0.3991], ["Ga", 0.3333, 0.1667, 0.3991], ["Ga", 0.5, 0.5, 0.3991], ["Ga", 0.6667, 0.8333, 0.3991], ["Ga", 0.5, 0.0, 0.3991], ["Ga", 0.6667, 0.3333, 0.3991], ["Ga", 0.8333, 0.6667, 0.3991], ["Ga", 0.8333, 0.1667, 0.3991], ["N", 0.1667, 0.6667, 0.3846], ["N", 0.3333, 1.0, 0.3846], ["N", 0.1667, 0.1667, 0.3846], ["N", 0.3333, 0.5, 0.3846], ["N", 0.5, 0.8333, 0.3846], ["N", 0.5, 0.3333, 0.3846], ["N", 0.6667, 0.6667, 0.3846], ["N", 0.8333, 1.0, 0.3846], ["N", 0.6667, 0.1667, 0.3846], ["N", 0.8333, 0.5, 0.3846], ["N", 0.0, 0.8333, 0.3846], ["N", 1.0, 0.3333, 0.3846], ["H", 0.3333, 1.0, 0.3616], ["H", 0.1667, 0.1667, 0.3616], ["H", 0.3333, 0.5, 0.3616], ["H", 0.5, 0.8333, 0.3616], ["H", 0.6667, 0.6667, 0.3616], ["H", 0.6667, 0.1667, 0.3616], ["H", 0.8333, 0.5, 0.3616], ["H", 0.0, 0.8333, 0.3616], ["H", 1.0, 0.3333, 0.3616], ["Ga", 0.0009, 0.5012, 0.9991], ["Ga", 0.1653, 0.831, 0.9989], ["Ga", 0.0018, 0.0009, 0.0003], ["Ga", 0.169, 0.3309, 0.0001], ["Ga", 0.3327, 0.6647, 0.9999], ["Ga", 0.334, 0.1675, 0.0033], ["Ga", 0.5039, 0.5048, 0.9986], ["Ga", 0.6683, 0.8364, 0.9995], ["Ga", 0.5002, 0.9984, 0.0021], ["Ga", 0.6635, 0.3274, 0.9991], ["Ga", 0.8352, 0.6631, 0.0001], ["Ga", 0.8364, 0.1675, 0.0023], ["N", 0.167, 0.6663, 0.0141], ["N", 0.331, 0.9971, 0.0149], ["N", 0.1662, 0.1654, 0.0158], ["N", 0.3351, 0.4991, 0.0142], ["N", 0.5005, 0.8308, 0.0147], ["N", 0.5026, 0.3371, 0.0141], ["N", 0.6706, 0.6702, 0.0138], ["N", 0.8351, 0.9991, 0.0148], ["N", 0.6671, 0.1647, 0.0156], ["N", 0.8312, 0.4946, 0.0143], ["N", 0.0005, 0.8333, 0.014], ["N", 0.0056, 0.3373, 0.0144], ["Ga", 0.1666, 0.6665, 0.0582], ["Ga", 0.3323, 0.9987, 0.0589], ["Ga", 0.166, 0.1666, 0.0592], ["Ga", 0.3338, 0.4999, 0.0582], ["Ga", 0.5002, 0.8326, 0.0586], ["Ga", 0.5014, 0.3351, 0.0584], ["Ga", 0.6672, 0.6673, 0.0581], ["Ga", 0.8334, 0.9993, 0.0587], ["Ga", 0.6667, 0.1668, 0.059], ["Ga", 0.833, 0.499, 0.0582], ["Ga", 0.0002, 0.8335, 0.0582], ["Ga", 0.0016, 0.3349, 0.0584], ["N", 0.0, 0.5, 0.0731], ["N", 0.1667, 0.8333, 0.0731], ["N", 0.0, 0.0, 0.0731], ["N", 0.1667, 0.3333, 0.0731], ["N", 0.3333, 0.6667, 0.0731], ["N", 0.3333, 0.1667, 0.0731], ["N", 0.5, 0.5, 0.0731], ["N", 0.6667, 0.8333, 0.0731], ["N", 0.5, 0.0, 0.0731], ["N", 0.6667, 0.3333, 0.0731], ["N", 0.8333, 0.6667, 0.0731], ["N", 0.8333, 0.1667, 0.0731], ["Ga", 0.0, 0.5, 0.1173], ["Ga", 0.1667, 0.8333, 0.1173], ["Ga", 0.0, 0.0, 0.1173], ["Ga", 0.1667, 0.3333, 0.1173], ["Ga", 0.3333, 0.6667, 0.1173], ["Ga", 0.3333, 0.1667, 0.1173], ["Ga", 0.5, 0.5, 0.1173], ["Ga", 0.6667, 0.8333, 0.1173], ["Ga", 0.5, 0.0, 0.1173], ["Ga", 0.6667, 0.3333, 0.1173], ["Ga", 0.8333, 0.6667, 0.1173], ["Ga", 0.8333, 0.1667, 0.1173], ["N", 0.1667, 0.6667, 0.1318], ["N", 0.3333, 1.0, 0.1318], ["N", 0.1667, 0.1667, 0.1318], ["N", 0.3333, 0.5, 0.1318], ["N", 0.5, 0.8333, 0.1318], ["N", 0.5, 0.3333, 0.1318], ["N", 0.6667, 0.6667, 0.1318], ["N", 0.8333, 1.0, 0.1318], ["N", 0.6667, 0.1667, 0.1318], ["N", 0.8333, 0.5, 0.1318], ["N", 0.0, 0.8333, 0.1318], ["N", 1.0, 0.3333, 0.1318], ["Ga", 0.1667, 0.6667, 0.176], ["Ga", 0.3333, 1.0, 0.176], ["Ga", 0.1667, 0.1667, 0.176], ["Ga", 0.3333, 0.5, 0.176], ["Ga", 0.5, 0.8333, 0.176], ["Ga", 0.5, 0.3333, 0.176], ["Ga", 0.6667, 0.6667, 0.176], ["Ga", 0.8333, 1.0, 0.176], ["Ga", 0.6667, 0.1667, 0.176], ["Ga", 0.8333, 0.5, 0.176], ["Ga", 0.0, 0.8333, 0.176], ["Ga", 1.0, 0.3333, 0.176], ["N", 0.0, 0.5, 0.1904], ["N", 0.1667, 0.8333, 0.1904], ["N", 0.0, 0.0, 0.1904], ["N", 0.1667, 0.3333, 0.1904], ["N", 0.3333, 0.6667, 0.1904], ["N", 0.3333, 0.1667, 0.1904], ["N", 0.5, 0.5, 0.1904], ["N", 0.6667, 0.8333, 0.1904], ["N", 0.5, 0.0, 0.1904], ["N", 0.6667, 0.3333, 0.1904], ["N", 0.8333, 0.6667, 0.1904], ["N", 0.8333, 0.1667, 0.1904], ["Ga", 0.0, 0.5, 0.2346], ["Ga", 0.1667, 0.8333, 0.2346], ["Ga", 0.0, 0.0, 0.2346], ["Ga", 0.1667, 0.3333, 0.2346], ["Ga", 0.3333, 0.6667, 0.2346], ["Ga", 0.3333, 0.1667, 0.2346], ["Ga", 0.5, 0.5, 0.2346], ["Ga", 0.6667, 0.8333, 0.2346], ["Ga", 0.5, 0.0, 0.2346], ["Ga", 0.6667, 0.3333, 0.2346], ["Ga", 0.8333, 0.6667, 0.2346], ["Ga", 0.8333, 0.1667, 0.2346], ["N", 0.1667, 0.6667, 0.2491], ["N", 0.3333, 1.0, 0.2491], ["N", 0.1667, 0.1667, 0.2491], ["N", 0.3333, 0.5, 0.2491], ["N", 0.5, 0.8333, 0.2491], ["N", 0.5, 0.3333, 0.2491], ["N", 0.6667, 0.6667, 0.2491], ["N", 0.8333, 1.0, 0.2491], ["N", 0.6667, 0.1667, 0.2491], ["N", 0.8333, 0.5, 0.2491], ["N", 0.0, 0.8333, 0.2491], ["N", 1.0, 0.3333, 0.2491], ["H", 0.3333, 1.0, 0.2721], ["H", 0.1667, 0.1667, 0.2721], ["H", 0.3333, 0.5, 0.2721], ["H", 0.5, 0.8333, 0.2721], ["H", 0.6667, 0.6667, 0.2721], ["H", 0.6667, 0.1667, 0.2721], ["H", 0.8333, 0.5, 0.2721], ["H", 0.0, 0.8333, 0.2721], ["H", 1.0, 0.3333, 0.2721], ["Sc", 0.4574, 0.1171, 0.935], ["Sc", 0.9615, 0.6863, 0.7037], ["O", 0.6743, 0.8544, 0.9565], ["Sc", 0.0223, 0.1914, 0.7012], ["O", 0.054, 0.8603, 0.733], ["O", 0.2907, 0.3143, 0.9074], ["O", 0.3249, 0.9958, 0.7342], ["O", 0.1116, 0.8771, 0.8508], ["Ta", 0.1576, 0.5317, 0.6966], ["Ta", 0.1097, 0.7181, 0.826], ["O", 0.1015, 0.3613, 0.7876], ["O", 0.8331, 0.4093, 0.7891], ["O", 0.4129, 0.6161, 0.8472], ["O", 0.2025, 0.1992, 0.7226], ["O", 0.5967, 0.4722, 0.843], ["O", 0.4294, 0.7165, 0.79], ["Sc", 0.8471, 0.0371, 0.931], ["O", 0.8481, 0.179, 0.6768], ["O", 0.6194, 0.984, 0.726], ["O", 0.1253, 0.644, 0.7868], ["Sc", 0.9665, 0.4418, 0.8681], ["O", 0.166, 0.6674, 0.7249], ["O", 0.0539, 0.0901, 0.7854], ["Ta", 0.1861, 0.1539, 0.934], ["Sc", 0.8214, 0.3176, 0.9382], ["O", 0.3922, 0.4544, 0.7836], ["O", 0.2275, 0.3191, 0.8315], ["O", 0.5585, 0.2312, 0.8983], ["O", 0.339, 0.1334, 0.8422], ["O", 0.0288, 0.101, 0.9036], ["Sc", 0.303, 0.9803, 0.8729], ["O", 0.8856, 0.5308, 0.7353], ["Sc", 0.64, 0.119, 0.879], ["O", 0.3428, 0.1595, 0.6744], ["Ta", 0.4403, 0.113, 0.7661], ["Sc", 0.2169, 0.279, 0.7623], ["O", 0.8364, 0.6524, 0.9587], ["O", 0.6287, 0.5612, 0.9003], ["O", 0.933, 0.5983, 0.8432], ["O", 0.3116, 0.174, 0.7815], ["O", 0.3132, 0.9378, 0.7921], ["Sc", 0.16, 0.0224, 0.8156], ["O", 0.5942, 0.0388, 0.8381], ["O", 0.8637, 0.4751, 0.9049], ["O", 0.0149, 0.0292, 0.9582], ["O", 0.0304, 0.8159, 0.7951], ["Ta", 0.0093, 0.6702, 0.9296], ["O", 0.855, 0.1786, 0.9616], ["Sc", 0.4594, 0.8916, 0.8109], ["O", 0.7072, 0.6075, 0.7815], ["Ta", 0.0123, 0.2002, 0.8155], ["O", 0.6453, 0.2832, 0.9582], ["O", 0.154, 0.372, 0.6734], ["O", 0.3263, 0.6663, 0.6751], ["O", 0.143, 0.6934, 0.9001], ["Sc", 0.2832, 0.6483, 0.8767], ["O", 0.7504, 0.3157, 0.8546], ["O", 0.8325, 0.143, 0.7975], ["Sc", 0.9277, 0.8953, 0.8756], ["Sc", 0.4836, 0.8316, 0.9355], ["Sc", 0.5912, 0.6734, 0.871], ["O", 0.9807, 0.502, 0.9571], ["O", 0.5185, 0.5395, 0.9574], ["Ta", 0.7577, 0.0517, 0.7564], ["O", 0.5181, 0.6868, 0.7243], ["O", 0.9694, 0.27, 0.8505], ["O", 0.4458, 0.6738, 0.9049], ["O", 0.5847, 0.4856, 0.7271], ["O", 0.804, 0.6539, 0.6742], ["O", 0.8221, 0.2368, 0.7395], ["O", 0.6527, 0.312, 0.6756], ["O", 0.531, 0.0028, 0.6743], ["O", 0.5125, 0.4892, 0.6731], ["Sc", 0.4963, 0.3187, 0.697], ["O", 0.3288, 0.1604, 0.9616], ["Sc", 0.7108, 0.6937, 0.9344], ["O", 0.7972, 0.7444, 0.7265], ["O", 0.1056, 0.3963, 0.7282], ["Sc", 0.776, 0.6162, 0.8225], ["Sc", 0.1834, 0.0179, 0.701], ["O", 0.0268, 0.066, 0.843], ["Sc", 0.5018, 0.8322, 0.6968], ["O", 0.0073, 0.5255, 0.6754], ["Sc", 0.7065, 0.2311, 0.8125], ["Sc", 0.346, 0.497, 0.9343], ["Sc", 0.4247, 0.3237, 0.8193], ["Sc", 0.2866, 0.5314, 0.8109], ["O", 0.7225, 0.8711, 0.7734], ["O", 0.4576, 0.959, 0.901], ["O", 0.3031, 0.8151, 0.8447], ["Sc", 0.6875, 0.1732, 0.7005], ["O", 0.1386, 0.5604, 0.8399], ["O", 0.1467, 0.4489, 0.8918], ["O", 0.3414, 0.6609, 0.9583], ["O", 0.199, 0.3202, 0.9588], ["O", 0.5638, 0.2832, 0.7936], ["Ta", 0.6463, 0.6477, 0.7003], ["Sc", 0.9096, 0.8772, 0.7604], ["Sc", 0.1759, 0.8111, 0.7577], ["O", 0.7937, 0.1628, 0.9069], ["O", 0.5772, 0.0579, 0.7789], ["Sc", 0.5537, 0.6574, 0.7684], ["O", 0.7509, 0.8593, 0.9004], ["O", 0.4828, 0.982, 0.9609], ["Sc", 0.6725, 0.4199, 0.8825], ["O", 0.5614, 0.238, 0.7339], ["O", 0.1279, 0.8354, 0.6762], ["O", 0.9343, 0.7666, 0.9075], ["O", 0.7759, 0.7646, 0.8462], ["O", 0.6388, 0.7944, 0.6739], ["Sc", 0.7035, 0.4419, 0.7588], ["O", 0.1329, 0.7992, 0.9578], ["Sc", 0.1421, 0.2775, 0.8756], ["O", 0.0323, 0.0422, 0.6763], ["O", 0.2559, 0.0508, 0.9108], ["O", 0.9076, 0.0471, 0.7362], ["Sc", 0.9867, 0.4502, 0.7605]]}, "definitions": "The barrier for holes is the channel's valence edge less the insulator's, and that for electrons is the insulator's conduction edge less the channel's. By our own rule, the glass's valence edge passes over one filled level for every 20 anions, which in oxides usually puts it 0.2 to 0.7 eV under the highest, and with nitrogen can put it further. Its conduction edge passes over up to as many empty levels that are spread over fewer than ten atoms.", "run_times": ["r²SCAN and HSE06 on the channel's crystal (4 atoms): 11 s on 16 vCPUs (Intel Xeon).", "melt, quench and vibrations of the glass with PET-MAD, 6 runs (108 atoms): 968 to 3,310 s each on 4 vCPUs (AMD EPYC, Intel Xeon).", "r²SCAN relaxation of the glass in the DFT code, 6 runs (108 atoms): 245 to 1,300 s each on 16 vCPUs (AMD EPYC, Intel Xeon).", "levels of the glass in the DFT code, once with HSE06 and twice with dielectric-dependent PBE0, 6 runs (108 atoms): 256 to 630 s each on 16 vCPUs (AMD EPYC, Intel Xeon).", "melt and quench of the insulator on the channel with PET-MAD, 10 runs (285 atoms): 604 to 3,430 s each on 16 vCPUs (AMD EPYC, Intel Xeon).", "r²SCAN relaxation of the stack in the DFT code, 10 runs (375 atoms): 436 to 1,107 s each on 16 vCPUs (AMD EPYC, Intel Xeon)."]}